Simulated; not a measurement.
{"formula": "NiTa2O6", "space_group": "P4_2/mnm", "property": "sound speeds, the Debye temperature, and rough estimates of the thermal conductivity", "method": {"name": "Christoffel's equation for sound, starting from the crystal as relaxed in r²SCAN+U (U = 2.4 eV on Ni)", "program": "dft", "run_in": "r²SCAN+U", "by_quantity": ["Debye temperature, longitudinal speed of sound, transverse speed of sound: r²SCAN+U, from the elastic constants"], "in_general": "The elastic constants, from strained cells in the ground state's own method, give the speeds and the Debye temperature. Cahill's model gives the conductivity of a glass, and Slack's formula a rough one for the crystal, with no scattering calculated and the anharmonicity guessed from Poisson's ratio. In our test on 51 measured crystals, with r²SCAN's elastic constants, Slack's was typically off by a factor of 2.6, either way. The ground state's own program gives the stresses. Our own scripts fit the elastic constants to them, and apply the published formulas."}, "values": {"longitudinal_sound_speed_of_a_polycrystal_in_km/s": 6.33, "shear_sound_speed_of_a_polycrystal_in_km/s": 3.37, "Debye_mean_of_the_sound_speeds_in_km/s": 3.68, "highest_sound_speed_in_any_direction_in_km/s": 7.06, "lowest_sound_speed_in_any_direction_in_km/s": 2.32, "acoustic_impedance_of_a_polycrystal_in_MRayl": 53.3, "Debye_temperature_from_the_elastic_constants_in_K": 488, "least_lattice_thermal_conductivity_at_300_K_by_Cahill's_model_in_W/(m_K)": 1.2, "lattice_thermal_conductivity_at_300_K_by_Slack's_formula_in_W/(m_K)": 7.0}, "structure": {"cell": {"a": 4.73, "c": 9.114}, "sites": [["Ni", "2a", 0, 0, 0], ["Ta", "4e", 0, 0, 0.3314], ["O", "4f", 0.31, 0.31, 0], ["O", "8j", 0.2971, 0.2971, 0.3255]], "relaxed_in": "r²SCAN+U (U = 2.4 eV on Ni)", "starting_structure": "a measured one from the Crystallography Open Database"}, "notes_on_the_results": {"notes": ["Sound, from the elastic constants by the DFT code's r²SCAN+U: in a polycrystal 6.33 km/s lengthwise and 3.37 in shear, from a bulk modulus of 210 GPa, a shear modulus of 95.4 GPa and a density of 8.41 g/cm³. Its acoustic impedance is 53.3 MRayl.", "The three waves' speeds in km/s are 5.65, 4.83 and 3.26 along a; 6.95, 3.26 and 3.26 along c. Over all directions they range from 2.32 to 7.06.", "Debye temperature: 488 K, from a mean speed of 3.68 km/s, which is over the single crystal's directions and weights the slowest waves most.", "Cahill's model gives 1.20 W/(m K) at 300 K for the conductivity that its lattice would have as a glass, which is roughly the least that it could have.", "Slack's formula gives 7 W/(m K) at 300 K, for 18 atoms in the primitive cell and a Grüneisen parameter of 1.79, which is only guessed from Poisson's ratio, 0.30. No scattering of phonons was calculated."]}, "run_times": {"this_calculation": ["r²SCAN+U relaxation in a fixed cell for the elastic constants, 7 runs (36 atoms, 54 k-points, spin-polarised): from 52 s (2 steps) to 9.1 min (11 steps) on 16 vCPUs (AMD EPYC), summing to 31 min."]}}